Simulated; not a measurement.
{"material": "amorphous As₃₀Ge₃₀Te₂₈Se₁₂", "nominal_atomic_percent": {"As": 30.0, "Ge": 30.0, "Se": 12.0, "Te": 28.0}, "how_its_cells_were_made": "A learned potential (a NEP) cooled 6 melts of about 100 atoms (starting temperature 1200 K) at 0.7 K/ps, under 0.3 GPa, and another, PET-MAD, annealed them. VASP, in r²SCAN+rVV10 without spin, then relaxed each glass's atoms and volume at 0 K. The melts were cooled under a load, which was chosen to bring six trial glasses near their measured densities. So fast a quench leaves more disorder than a real glass has, and the composition may really crystallise or unmix.", "cell": "Number 2 of 6. One cell's values scatter about the glass's.", "atoms_in_the_cell": {"As": 30, "Ge": 30, "Se": 12, "Te": 28}, "structure": {"method": "A learned potential's quench, last relaxed in r²SCAN+rVV10 by our DFT code.", "cubic_cell_side_angstrom": 14.203, "positions_angstrom": {"As": [[4.7, 7.26, 9.92], [12.48, 9.68, 6.28], [9.73, 10.06, 4.73], [7.29, 9.08, 7.53], [4.07, 2.99, 4.33], [10.74, 1.27, 8.72], [13.22, 0.52, 0.87], [6.22, 2.55, 7.27], [5.79, 11.16, 10.59], [3.63, 8.79, 6.39], [10.48, 14.04, 6.7], [4.47, 4.12, 6.48], [10.07, 7.1, 7.22], [2.58, 3.59, 8.03], [1.39, 6.85, 10.42], [13.86, 2.73, 0.17], [8.49, 13.15, 10.95], [10.22, 8.13, 3.3], [2.32, 0.31, 12.61], [1.25, 0.83, 3.85], [0.93, 13.34, 0.09], [6.34, 1.78, 13.07], [1.91, 7.96, 12.63], [12.71, 4.11, 6.94], [5.73, 7.38, 6.61], [2.64, 4.31, 12.37], [3.71, 3.77, 0.33], [5.02, 0.47, 7.97], [1.63, 3.28, 3.94], [0.54, 8.96, 9.52]], "Ge": [[2.08, 10.4, 12.04], [9.29, 2.63, 5.0], [3.86, 3.53, 10.27], [12.91, 9.86, 1.15], [12.27, 6.27, 7.94], [13.78, 5.34, 11.32], [12.91, 13.55, 6.52], [5.31, 10.12, 12.74], [8.85, 4.39, 13.65], [2.66, 11.84, 2.53], [10.15, 6.22, 4.89], [7.15, 10.6, 4.39], [14.01, 8.0, 7.38], [3.56, 0.58, 4.93], [10.42, 11.56, 2.93], [6.57, 8.92, 9.86], [4.06, 1.35, 14.16], [1.1, 2.44, 12.39], [7.93, 8.02, 13.52], [11.08, 0.67, 13.64], [13.58, 11.62, 5.19], [2.48, 7.24, 1.09], [12.24, 11.03, 8.33], [1.52, 3.65, 1.51], [12.75, 5.21, 13.74], [9.97, 7.49, 0.76], [10.43, 3.19, 7.19], [4.39, 7.85, 12.3], [9.41, 0.77, 1.41], [3.71, 8.71, 3.91]], "Se": [[11.73, 5.84, 10.22], [12.56, 8.35, 3.16], [4.86, 10.6, 2.9], [12.74, 12.26, 3.03], [3.51, 11.31, 13.73], [0.41, 5.8, 1.32], [13.73, 12.85, 8.65], [10.29, 5.17, 1.31], [13.94, 1.32, 5.71], [10.57, 10.68, 0.75], [7.22, 10.24, 14.12], [14.11, 3.04, 10.43]], "Te": [[4.49, 0.04, 2.17], [6.12, 11.27, 6.75], [8.25, 13.02, 2.81], [8.77, 8.14, 11.04], [1.94, 11.82, 5.28], [5.86, 6.48, 13.95], [1.43, 9.22, 2.65], [1.81, 6.85, 6.15], [10.97, 13.09, 11.75], [8.03, 4.8, 4.32], [12.51, 5.09, 4.56], [9.78, 11.85, 7.91], [3.97, 6.23, 3.16], [8.25, 1.22, 9.57], [8.82, 5.02, 8.14], [12.11, 7.9, 13.44], [14.06, 11.75, 12.46], [6.9, 7.93, 4.33], [10.74, 2.91, 12.38], [7.19, 13.56, 13.25], [3.34, 10.78, 9.7], [2.49, 1.01, 7.58], [7.56, 2.64, 1.14], [11.0, 1.89, 3.18], [7.15, 1.11, 5.23], [12.29, 9.49, 10.38], [4.77, 1.06, 10.51], [6.0, 5.01, 10.24]]}}, "density": {"method": "The volume that VASP's r²SCAN+rVV10 gave after the learned potential's quench.", "known_error": "It was about 4% under the measured density in 32 chalcogenide glasses and films.", "g_per_cm3": 5.19}, "thermal_conductivity": {"method": "Calculated by the harmonic theory of Allen and Feldman, in r²SCAN+rVV10 without spin, by our plane-wave PAW DFT code. That relaxed the cell's atoms again at its volume, to 0.003 eV/Å, and found its force constants by perturbation theory, at 300 eV and Γ. They were interpolated to 4×4×4 wavevectors. The long-ranged forces of the Born charges are left out in this cell, where the filled and empty levels at that k-point, which may be a defect's, lie within 0.5 eV, and the levels there are smeared by 0.05 eV. A mode's diffusivity sums its couplings to the others by the heat flux, and we gave that sum's delta function a Gaussian's standard deviation of 0.39 meV, which is four spacings of the lower half of the modes. The modes have Bose–Einstein statistics, and the structure is frozen at every temperature. Anharmonicity, the long free paths of sound waves, any electrons' heat and a film's interfaces are left out.", "known_error": "It usually reads low, and it failed its check on changes. For about 35 chalcogenide glasses and films at room temperature, it gave a median of about 0.75 of the measured value, and 0.6 to 1.15 for eight in ten. Most bulk selenides read about 0.7, as did Ge₂Sb₂Te₅, the best-measured film, while one laboratory's films and two Te-rich glasses mostly read high. It followed the changes among bulk Ge–Ga–Se glasses, but among like tellurides it did worse than assuming none. Other temperatures are unchecked, and many such glasses soften or crystallise below 600 K.", "at_300_k_w_per_m_k": 0.16, "along_x_y_and_z_at_300_k_w_per_m_k": [0.158, 0.153, 0.169], "by_temperature_w_per_m_k": {"100 K": 0.146, "150 K": 0.154, "200 K": 0.158, "250 K": 0.159, "300 K": 0.16, "400 K": 0.161, "500 K": 0.161, "600 K": 0.162}}, "run_times": ["r²SCAN+rVV10 relaxation, perturbation theory and Allen–Feldman sums in our DFT code (100 atoms): 1,004 s on 16 vCPUs (AMD EPYC)."]}